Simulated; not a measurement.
{"formula": "C16H11Cl2CuN3O2", "space_group": "P-1", "property": "Bader charges", "method": {"name": "r²SCAN+rVV10, with Bader's analysis of the density", "program": "our DFT code", "known_error": "In our tests on over 100 crystals, our DFT code's and VASP's mean charges of an element differed by 0.01 e in the median, and by about 0.3 e at most, in perchlorates, where our DFT code's match a calculation with all the electrons."}, "notes": ["Sites are numbered by element in the order of the structure's list, and are given only where an element's atoms differ by 0.05 e or more.", "A Bader charge is not an oxidation state: in a salt it's usually smaller, and in an alloy it also counts how the atoms share the space.", "Our own script averages the atoms' charges, and gives any maximum of the density on a bond between two like atoms of a non-metal or metalloid to those atoms.", "The remaining notes are on the crystal's structure and ground state.", "r²SCAN binds monovalent Cu in halides too weakly against divalent Cu and the metal, by 0.3 to 0.5 eV for each Cu atom in our tests against measurement. So it makes the real CuCl, CuBr and CuI unstable, and halides with less Cu too stable.", "Without a U, the gap in r²SCAN+rVV10 of a compound with moments on an open d shell can be several times too narrow.", "r²SCAN+rVV10 can choose the wrong magnetic order, or give one to a crystal that really has none."], "values": {"mean_charges_e": {"Cu": 1.06, "C": 0.28, "O": -1.19, "N": -1.01, "H": 0.1, "Cl": -0.63}, "charges_of_unlike_sites_e": {"C1": -0.03, "C2": -0.01, "C3": 0.93, "C4": 0.04, "C5": 0.04, "C6": -0.04, "C7": 0.43, "C8": -0.02, "C9": 0.57, "C10": 0.53, "C11": 0.48, "C12": 0.01, "C13": 0.02, "C14": -0.02, "C15": 0.0, "C16": 1.6, "O1": -1.22, "O2": -1.15, "N1": -0.94, "N2": -0.79, "N3": -1.32, "H1": 0.13, "H2": 0.06, "H3": 0.12, "H4": 0.1, "H5": 0.12, "H6": 0.06, "H7": 0.15, "H8": 0.09, "H9": 0.1, "H10": 0.09, "H11": 0.07}, "mean_basin_volumes_Å3": {"Cu": 11.0, "C": 9.7, "O": 16.7, "N": 11.4, "H": 6.0, "Cl": 31.3}}, "structure": {"cell": {"a": 8.279, "b": 9.233, "c": 10.339, "alpha": 83.47, "beta": 85.61, "gamma": 70.65}, "sites": [["Cu", "2i", 0.0846, 0.0995, 0.3782], ["C", "2i", 0.0094, 0.3116, 0.9255], ["C", "2i", 0.0162, 0.1824, 0.0094], ["C", "2i", 0.0792, 0.4104, 0.3352], ["C", "2i", 0.1068, 0.5461, 0.3534], ["C", "2i", 0.1575, 0.3526, 0.8943], ["C", "2i", 0.1691, 0.0939, 0.0672], ["C", "2i", 0.1696, 0.4857, 0.8138], ["C", "2i", 0.2377, 0.5381, 0.4327], ["C", "2i", 0.2696, 0.6826, 0.7458], ["C", "2i", 0.2925, 0.2664, 0.4727], ["C", "2i", 0.3091, 0.2655, 0.958], ["C", "2i", 0.3145, 0.1373, 0.0441], ["C", "2i", 0.3108, 0.535, 0.8163], ["C", "2i", 0.3318, 0.3964, 0.4938], ["C", "2i", 0.3722, 0.7882, 0.7318], ["C", "2i", 0.4662, 0.438, 0.8759], ["O", "2i", 0.3977, 0.5391, 0.1285], ["O", "2i", 0.4572, 0.3018, 0.9406], ["N", "2i", 0.0558, 0.5954, 0.7365], ["N", "2i", 0.116, 0.7174, 0.6971], ["N", "2i", 0.1692, 0.2737, 0.3936], ["H", "2i", 0.0273, 0.6564, 0.3107], ["H", "2i", 0.0988, 0.8486, 0.9689], ["H", "2i", 0.1121, 0.6185, 0.1139], ["H", "2i", 0.1752, -0.0076, 0.1332], ["H", "2i", 0.2608, 0.6444, 0.4464], ["H", "2i", 0.3172, 0.88, 0.7963], ["H", "2i", 0.3612, 0.1531, 0.5178], ["H", "2i", 0.3702, 0.8442, 0.6331], ["H", "2i", 0.4311, 0.0738, 0.0937], ["H", "2i", 0.4345, 0.3833, 0.5577], ["H", "2i", 0.5026, 0.7243, 0.7595], ["Cl", "2i", 0.0415, 0.0768, 0.6363], ["Cl", "2i", 0.3527, 0.9272, 0.3617]], "relaxed_in": "r²SCAN+rVV10", "starting_structure": "a measured one from the Crystallography Open Database"}, "ground_state": {"method": "r²SCAN+rVV10", "program": "our DFT code", "energy_above_hull_meV_per_atom": 270, "magnetic_order": "antiferromagnetic"}, "run_times": {"this_property": ["Our DFT code, r²SCAN+rVV10 single point with Bader charges (140 atoms, 32 k-points, spin-polarised): 8.7 min on 16 vCPUs (Intel Xeon)."]}}